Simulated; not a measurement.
{"material": "amorphous SiO₂/largely crystalline HfO₂ with an oxide layer of 75% Sr and 25% Sc", "family": "dipole layers between amorphous silica and largely crystalline hafnia", "design": {"dopant": "Sc", "codopant": "Sr", "share": 75}, "added_cations_1e14_per_cm2": {"Sc": 1.81, "Sr": 5.44}, "method": "Learned potentials made this structure. NEP89 quenched the two films, and PET-MAD relaxed them, and then, with every mass set to 25 u, melted the middle of the stack at 5000 K, held it at 3200 K for 4.5 ps, cooled it to 1400 K in 9 ps and then to 100 K, and relaxed it. r²SCAN at 500 eV (PAW, Γ point, dipole correction) then relaxed it for up to 12 steps, towards 0.12 eV/Å. Atoms tagged 0 stayed where the potentials put them, and those tagged 2 moved as one body. The undoped stacks' and crystalline oxides' values were calculated beforehand in the DFT code, with the same PAW files. A threshold shift is the vacuum step of a blank, which is the same stack with a layer of HfO₂, less this stack's.", "check_against_measurements": "This method missed its check: for six elements, differences between mean shifts were 0.32 V off, where 0.25 was allowed and predicting no change gives 0.44. That supports a large change's direction, and not its size. The other quantities are unchecked. Measured with Sc alone, in other stacks: −0.05 V for a whole film of its oxide, with fixed charge taken out (Adachi et al., ECS Transactions 11(4), 157, 2007). Measured with Sr alone, in other stacks: the most negative of five caps of unknown dose (Kirsch et al., Applied Physics Letters, 2008), whose shifts were 0.25 to 0.6 V in size (Sivasubramani et al., VLSI Symposium 2007).", "limits": "There is no silicon channel, gate metal or fixed charge, and the layer was put at the interface by hand. The potentials have no explicit long-range electrostatics. PET-MAD's energies favour large dipoles more than r²SCAN's do, so it probably exaggerates differences between layers. The slab's free faces can set its gap. The melt's height is fixed by an assumed volume for each oxide, which the added thickness mostly repeats.", "note": "This is one small glass. Its step scatters from glass to glass by 0.6 to 1.2 V, depending on the layer, so only the mean of many is a prediction. A state's shares are as the DFT code divides it among the atoms, and another division would give other shares.", "zero_of_the_shifts": "The blank only adds HfO₂ to HfO₂, which should shift nothing, yet its vacuum step lies 0.26 ± 0.05 V from that of the stack with no layer, for an unknown cause. So the zero of these shifts is unsure by about that much, and those from the blank were mostly more negative than the measured ones.", "threshold_shift_of_all_cells_V": {"mean": -0.955, "standard_error": 0.077, "cells": 127, "mean_from_the_stack_with_no_layer": -0.691}, "r2SCAN": {"vacuum_step_hafnia_less_silica_eV": -0.268, "slab_gap_eV": 4.109, "highest_filled_state_shares": {"O": 0.94, "Si": 0.0, "Hf": 0.03, "Sr": 0.02, "Sc": 0.0}, "lowest_empty_state_shares": {"O": 0.63, "Si": 0.12, "Hf": 0.03, "Sr": 0.11, "Sc": 0.11}, "threshold_shift_V": -1.427, "largest_force_left_eV_per_angstrom": 0.063, "dopants": {"Sc": {"effective_coordination_number": 4.67, "oxygen_bond_angstrom": 2.069, "share_of_its_oxygens_on_Si": 0.6, "share_of_its_oxygens_on_Hf": 0.3}, "Sr": {"effective_coordination_number": 4.89, "oxygen_bond_angstrom": 2.498, "share_of_its_oxygens_on_Si": 0.58, "share_of_its_oxygens_on_Hf": 0.46}}, "Si_O_Si_bridges": 43, "oxygens_on_one_Si": 10, "O_O_bonds": 0}, "structure_from_the_learned_potentials": {"cell_angstrom": [10.5, 10.5, 29.0], "elements": "O O O O O Si Si O O O O O O O Si O O Si O O O Si Si Si Si O O Si O O O Si O Si O O O O O O O Si O O O Si O Si O O Si Si O O Si O Si O O Si Si O O O Si O Si O O Si O Si O O O O Hf Hf O Hf Hf O O O O O O O O Hf O O Hf Hf O Hf O Hf Hf O O O Hf O Hf Hf O Hf O Hf O O O O Hf O Hf Hf O Hf O Hf O Hf O O O O O O O O O O O O O O O Hf Hf Hf O O Sr O O O O Sr O O Sr O Sc Sr Sc Sr Sr O O", "tags": "00010000110000011110000101110100111110010010011010111110110100111001111021121221221111122221212221111121122211212212122211121112221211222121211211111111111111111", "positions_angstrom": [[8.595, 2.858, 5.291], [7.49, 2.323, 7.601], [4.572, 2.184, 7.886], [3.402, 4.992, 10.073], [8.938, 7.068, 8.542], [7.246, 3.088, 6.192], [4.482, 1.883, 6.296], [7.182, 4.684, 6.475], [7.786, 3.288, 11.841], [4.898, 0.082, 9.438], [0.291, 10.341, 7.956], [3.583, 8.041, 5.839], [9.866, 8.601, 6.25], [5.073, 6.066, 6.403], [10.054, 2.414, 5.893], [10.113, 4.641, 11.738], [1.931, 5.859, 12.408], [4.827, 1.69, 9.382], [3.654, 2.075, 10.441], [5.875, 2.416, 5.612], [7.478, 7.368, 6.441], [3.532, 6.531, 6.443], [8.811, 2.454, 8.523], [5.768, 7.945, 11.304], [6.568, 6.095, 6.978], [8.918, 3.731, 9.468], [2.67, 9.661, 10.731], [5.843, 4.609, 15.387], [2.935, 6.519, 7.964], [3.149, 3.403, 12.694], [10.207, 0.818, 5.555], [3.209, 9.513, 6.427], [5.395, 2.02, 12.467], [10.114, 8.853, 11.745], [0.808, 9.649, 12.507], [3.065, 0.769, 12.752], [9.012, 1.149, 9.444], [2.65, 5.409, 5.63], [6.499, 6.269, 8.599], [6.21, 2.294, 10.006], [4.184, 0.282, 6.051], [2.167, 3.931, 6.17], [1.005, 5.78, 9.774], [8.343, 9.506, 8.068], [10.048, 2.59, 7.503], [7.7, 6.745, 9.564], [5.642, 3.166, 16.172], [9.527, 10.202, 8.965], [7.379, 4.484, 14.799], [0.786, 3.398, 5.467], [3.744, 2.086, 12.06], [2.487, 9.75, 12.381], [9.925, 9.355, 10.254], [4.61, 8.181, 10.187], [0.701, 5.861, 11.38], [2.064, 4.099, 7.805], [3.773, 9.414, 9.546], [5.471, 6.554, 12.042], [1.741, 9.798, 5.831], [8.747, 4.253, 10.953], [8.673, 8.107, 7.273], [3.147, 9.31, 8.029], [10.346, 7.241, 11.769], [6.131, 9.066, 12.481], [7.445, 10.015, 12.818], [3.262, 2.797, 5.766], [2.335, 5.307, 8.876], [7.183, 7.988, 10.451], [7.517, 0.653, 11.655], [6.748, 2.058, 11.518], [8.02, 5.689, 10.763], [0.245, 10.005, 6.365], [3.847, 2.787, 23.642], [4.939, 2.742, 20.04], [2.479, 8.255, 17.805], [1.405, 2.786, 23.703], [8.715, 0.954, 19.499], [2.554, 4.535, 23.277], [9.055, 8.035, 21.688], [1.027, 9.811, 18.064], [10.466, 6.285, 22.178], [9.095, 9.79, 23.639], [4.954, 6.265, 20.078], [2.441, 9.817, 19.749], [9.644, 6.073, 15.006], [4.971, 9.835, 19.964], [0.547, 9.827, 16.135], [9.095, 2.79, 23.641], [6.653, 2.788, 23.696], [2.553, 1.035, 23.276], [6.334, 1.038, 21.877], [7.76, 6.484, 19.394], [7.8, 4.537, 23.27], [3.457, 4.487, 19.602], [1.405, 9.784, 23.701], [10.468, 2.787, 22.172], [9.057, 1.044, 21.685], [0.894, 2.784, 18.179], [3.466, 1.076, 19.562], [2.105, 1.139, 17.904], [2.184, 4.36, 17.825], [10.207, 9.791, 20.01], [2.554, 8.034, 23.278], [2.352, 2.788, 19.819], [1.281, 6.348, 17.886], [5.216, 6.288, 22.168], [6.33, 4.538, 21.879], [7.801, 8.036, 23.27], [5.626, 9.613, 16.23], [6.169, 2.796, 18.296], [3.807, 1.038, 21.691], [5.899, 6.027, 16.283], [6.654, 6.288, 23.694], [3.847, 9.79, 23.648], [9.142, 7.997, 19.61], [3.805, 8.041, 21.691], [3.635, 8.116, 19.544], [7.804, 1.038, 23.268], [1.082, 1.036, 21.887], [10.469, 9.785, 22.172], [2.484, 6.327, 19.532], [8.89, 4.597, 19.527], [10.081, 1.021, 18.096], [5.216, 2.787, 22.169], [4.913, 4.49, 18.255], [10.142, 4.924, 17.944], [10.206, 2.932, 19.884], [1.08, 4.538, 21.891], [1.407, 6.285, 23.709], [3.85, 6.288, 23.645], [10.375, 7.925, 18.035], [6.655, 9.788, 23.696], [5.21, 7.948, 18.173], [1.973, 6.401, 16.024], [9.052, 4.543, 21.686], [3.803, 4.541, 21.688], [9.095, 6.287, 23.65], [7.38, 1.111, 17.766], [1.082, 8.032, 21.889], [6.03, 9.957, 18.1], [5.216, 9.788, 22.173], [6.1, 6.11, 18.334], [7.68, 2.752, 19.732], [6.332, 8.038, 21.879], [2.189, 4.267, 15.045], [7.776, 9.537, 19.176], [10.199, 6.249, 20.127], [8.783, 9.022, 12.69], [0.016, 3.072, 16.149], [9.273, 0.892, 15.838], [7.449, 0.217, 14.23], [3.03, 8.733, 13.467], [4.164, 7.733, 15.723], [4.622, 4.926, 14.342], [9.086, 4.617, 16.13], [0.731, 7.935, 14.699], [3.808, 5.258, 12.013], [5.273, 1.05, 15.046], [7.897, 6.317, 13.39], [4.837, 1.141, 18.026], [7.547, 4.445, 17.853]]}, "structure_after_r2SCAN": {"cell_angstrom": [10.5, 10.5, 29.0], "elements": "O O O O O Si Si O O O O O O O Si O O Si O O O Si Si Si Si O O Si O O O Si O Si O O O O O O O Si O O O Si O Si O O Si Si O O Si O Si O O Si Si O O O Si O Si O O Si O Si O O O O Hf Hf O Hf Hf O O O O O O O O Hf O O Hf Hf O Hf O Hf Hf O O O Hf O Hf Hf O Hf O Hf O O O O Hf O Hf Hf O Hf O Hf O Hf O O O O O O O O O O O O O O O Hf Hf Hf O O Sr O O O O Sr O O Sr O Sc Sr Sc Sr Sr O O", "tags": "00010000110000011110000101110100111110010010011010111110110100111001111021121221221111122221212221111121122211212212122211121112221211222121211211111111111111111", "positions_angstrom": [[8.595, 2.858, 5.291], [7.49, 2.323, 7.601], [4.572, 2.184, 7.886], [3.395, 4.951, 10.039], [8.938, 7.068, 8.542], [7.246, 3.088, 6.192], [4.482, 1.883, 6.296], [7.182, 4.684, 6.475], [7.792, 3.235, 11.799], [4.909, 0.087, 9.445], [0.291, 10.341, 7.956], [3.583, 8.041, 5.839], [9.866, 8.601, 6.25], [5.073, 6.066, 6.403], [10.054, 2.414, 5.893], [10.129, 4.616, 11.67], [1.897, 5.86, 12.375], [4.796, 1.695, 9.372], [3.563, 2.038, 10.365], [5.875, 2.416, 5.612], [7.478, 7.368, 6.441], [3.532, 6.531, 6.443], [8.811, 2.454, 8.523], [5.717, 7.936, 11.21], [6.568, 6.095, 6.978], [8.859, 3.754, 9.441], [2.621, 9.682, 10.655], [5.746, 4.6, 15.003], [2.935, 6.519, 7.964], [2.979, 3.354, 12.586], [10.207, 0.818, 5.555], [3.209, 9.513, 6.427], [5.309, 2.079, 12.375], [10.064, 8.86, 11.707], [0.748, 9.701, 12.428], [3.054, 0.733, 12.697], [9.039, 1.156, 9.447], [2.65, 5.409, 5.63], [6.499, 6.269, 8.599], [6.144, 2.385, 9.96], [4.184, 0.282, 6.051], [2.167, 3.931, 6.17], [1.004, 5.821, 9.745], [8.343, 9.506, 8.068], [10.048, 2.59, 7.503], [7.701, 6.74, 9.563], [5.467, 3.185, 15.778], [9.527, 10.202, 8.965], [7.264, 4.446, 14.411], [0.786, 3.398, 5.467], [3.654, 2.078, 11.977], [2.42, 9.751, 12.292], [9.916, 9.302, 10.202], [4.57, 8.172, 10.103], [0.674, 5.872, 11.348], [2.064, 4.099, 7.805], [3.761, 9.437, 9.524], [5.432, 6.547, 11.931], [1.741, 9.798, 5.831], [8.726, 4.256, 10.949], [8.673, 8.107, 7.273], [3.147, 9.31, 8.029], [10.318, 7.255, 11.757], [6.058, 9.042, 12.402], [7.339, 10.05, 12.674], [3.262, 2.797, 5.766], [2.335, 5.307, 8.876], [7.16, 8.0, 10.408], [7.37, 0.632, 11.464], [6.682, 2.089, 11.456], [8.007, 5.702, 10.78], [0.245, 10.005, 6.365], [3.668, 2.81, 23.199], [4.763, 2.755, 19.579], [2.291, 8.262, 17.41], [1.227, 2.809, 23.26], [8.552, 0.987, 19.075], [2.376, 4.559, 22.834], [8.876, 8.058, 21.245], [0.865, 9.838, 17.683], [10.288, 6.308, 21.735], [8.917, 9.814, 23.196], [4.798, 6.273, 19.64], [2.282, 9.844, 19.334], [9.4, 6.185, 14.841], [4.809, 9.86, 19.519], [0.438, 9.902, 15.757], [8.916, 2.813, 23.198], [6.475, 2.811, 23.253], [2.375, 1.058, 22.833], [6.156, 1.061, 21.435], [7.609, 6.496, 18.953], [7.622, 4.56, 22.827], [3.304, 4.495, 19.172], [1.227, 9.807, 23.258], [10.29, 2.81, 21.73], [8.879, 1.067, 21.242], [0.734, 2.795, 17.817], [3.316, 1.09, 19.12], [1.957, 1.163, 17.488], [2.027, 4.366, 17.453], [10.045, 9.807, 19.56], [2.375, 8.057, 22.836], [2.184, 2.791, 19.417], [1.08, 6.346, 17.555], [5.038, 6.311, 21.725], [6.152, 4.561, 21.436], [7.623, 8.06, 22.828], [5.545, 9.536, 15.829], [6.006, 2.806, 17.872], [3.628, 1.061, 21.248], [5.836, 6.058, 15.835], [6.476, 6.311, 23.251], [3.669, 9.813, 23.205], [8.977, 8.015, 19.17], [3.627, 8.065, 21.248], [3.468, 8.129, 19.122], [7.625, 1.061, 22.825], [0.904, 1.06, 21.444], [10.291, 9.808, 21.729], [2.331, 6.339, 19.14], [8.709, 4.602, 19.117], [9.926, 1.065, 17.683], [5.038, 2.81, 21.726], [4.755, 4.525, 17.806], [9.993, 4.866, 17.573], [10.019, 2.924, 19.489], [0.902, 4.561, 21.448], [1.229, 6.308, 23.266], [3.671, 6.311, 23.202], [10.19, 7.945, 17.573], [6.476, 9.811, 23.253], [5.035, 7.945, 17.756], [1.814, 6.352, 15.712], [8.873, 4.566, 21.243], [3.625, 4.564, 21.246], [8.917, 6.31, 23.207], [7.222, 1.132, 17.365], [0.904, 8.055, 21.447], [5.893, 9.952, 17.686], [5.037, 9.811, 21.73], [5.946, 6.131, 17.913], [7.502, 2.78, 19.315], [6.154, 8.062, 21.436], [2.052, 4.208, 14.806], [7.627, 9.538, 18.734], [10.057, 6.277, 19.665], [8.714, 9.089, 12.609], [-0.087, 3.097, 15.749], [9.207, 0.966, 15.409], [7.284, 0.34, 14.027], [2.961, 8.668, 13.298], [3.988, 7.705, 15.379], [4.523, 4.947, 13.975], [8.932, 4.593, 15.78], [0.564, 7.912, 14.519], [3.776, 5.24, 11.995], [5.017, 1.016, 14.816], [7.603, 6.576, 13.394], [4.681, 1.134, 17.542], [7.39, 4.446, 17.425]]}, "run_times": ["melt and quench of 2 cells with the learned potential PET-MAD, 64 runs (161 atoms): 1,983 to 5,101 s each on 4 vCPUs (AMD EPYC, Intel Xeon).", "r²SCAN relaxation, 127 runs (161 atoms): 94 to 748 s each on 16 vCPUs (AMD EPYC, Intel Xeon).", "HSE06 single point, 4 runs (161 atoms): 388 to 964 s each on 16 vCPUs (AMD EPYC, Intel Xeon)."]}